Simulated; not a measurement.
{"formula": "La2TeO6", "space_group": "P2_12_12_1", "property": "second-order optical susceptibility", "method": {"name": "r²SCAN perturbation theory to third order, for the electrons at low frequency with the ions held", "program": "The DFT code, with our own scripts for the figures over directions", "known_error": "In our tests on 17 crystals with gaps over 1.5 eV in r²SCAN, a main entry was typically 15% from the one measured with infrared light and at worst 3 times it, in NaNO₂, and small entries were far rougher."}, "notes": ["The response has local fields but no excitons, and keeps r²SCAN's own gap, which is about 3.9 eV on its k-mesh, though a mesh can miss the band edges.", "d is half of χ⁽²⁾, in Voigt's notation with x, y and z along a, b and c. Symmetry, and Kleinman's at low frequency, gives the entries that aren't listed, and all change sign in the inverted crystal.", "A powder's d is Kurtz and Perry's root mean square over orientations, which ignores phase matching. The largest d is a size, without its sign.", "Miller's ratio is the powder's d over the cube of the mean linear susceptibility.", "The values leave out spin–orbit coupling.", "The remaining notes are on the crystal's structure and ground state.", "The gap in r²SCAN is typically 20 to 30% too narrow, by our tests."], "caution": "The crystal's structure or ground state is in some doubt; see the notes after the results.", "structure": {"cell": {"a": 5.527, "b": 9.481, "c": 10.396}, "sites": [["La", "4a", 0.0266, 0.1049, 0.4555], ["La", "4a", 0.0283, 0.2179, 0.8588], ["Te", "4a", 0.0407, 0.496, 0.3603], ["O", "4a", 0.0671, 0.8535, 0.0202], ["O", "4a", 0.1678, 0.9462, 0.2788], ["O", "4a", 0.176, 0.6341, 0.2472], ["O", "4a", 0.2018, 0.6371, 0.8252], ["O", "4a", 0.2157, 0.1115, 0.064], ["O", "4a", 0.2469, 0.5843, 0.491]], "relaxed_in": "r²SCAN", "starting_structure": "a calculated one from the Materials Project"}, "values": {"powder_d_pm_per_V": 0.14, "largest_d_with_pump_and_harmonic_polarised_alike_pm_per_V": 0.19, "light_polarised_for_that_d": "at θ = 55° from z and φ = 45° from x", "d_pm_per_V": {"d14": -0.17}, "refractive_indices_for_light_polarised": {"along a": 1.971, "along b": 1.951, "along c": 1.965}, "miller_ratio_pm_per_V": 0.006}, "ground_state": {"method": "r²SCAN", "program": "dft", "energy_above_hull_meV_per_atom": 0, "magnetic_order": "none"}, "notes_on_the_results": {"notes": ["The remaining notes are on the crystal's structure and ground state.", "Learned potentials relaxed some other structures of this formula and put them higher, and DFT didn't calculate them, so one may still be lower."]}, "run_times": {"this_property": ["r²SCAN DFPT Raman tensors and χ⁽²⁾ with their ground state (36 atoms, 12 k-points, 24-point k-mesh for the density and further k-points of its own for the field's response): 10 min on 16 vCPUs (Intel Xeon)."]}}